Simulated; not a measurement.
{"formula": "FrNaPbF6", "space_group": "P312", "property": "refractive index and optical absorption", "method": {"name": "r²SCAN with spin–orbit coupling, by independent particles, with the shift that would give HSE06's gap without the coupling, and without excitons, local fields or phonons", "program": "dft", "known_error": "In our tests it missed 15 measured gaps of compounds of Tl, Pb or Bi by 0.4 eV on average, mostly too low, and eight refractive indices were 4% too high."}, "notes": ["Each transition is smeared by 0.1 eV, which limits how well an onset is placed.", "The remaining notes are on the crystal's structure and ground state.", "Nearly all the compounds of Fr from which the hull is built are copies of like elements' compounds, so a missing competing phase is likelier than usual.", "The gap of a halide in r²SCAN is typically 25 to 35% too narrow, by our tests.", "With spin–orbit coupling a gap in r²SCAN is usually too narrow, so it needn't be nearer the real one than the gap without."], "values": {"refractive_index_at_long_wavelengths": 1.45, "electronic_permittivity": 2.1, "refractive_index_at_589_nm": 1.46, "birefringence_at_long_wavelengths": 0.001, "birefringence_at_589_nm": 0.0, "abbe_number": 46, "onset_of_direct_absorption_at_1_per_μm_eV": 5.43, "onset_above_band_gap_eV": 0.14, "onset_of_direct_absorption_at_10_per_μm_eV": 5.86, "direct_absorption_at_589_nm_per_μm": 0, "efficiency_of_an_ideal_solar_cell_0.5_μm_thick_by_direct_absorption_percent": 0.0}, "structure": {"cell": {"a": 5.938, "c": 6.505}, "sites": [["Fr", "1a", 0, 0, 0], ["Na", "1d", "1/3", "2/3", 0.5], ["Pb", "1f", "2/3", "1/3", 0.5], ["F", "6l", 0.3981, 0.0285, 0.6815]], "relaxed_in": "r²SCAN", "starting_structure": "a guess, made by putting other elements into another crystal's structure, with its cell estimated from like compounds, by learned potentials and a fit to DFT's volumes"}, "ground_state": {"method": "r²SCAN", "program": "dft", "energy_above_hull_meV_per_atom": 23, "magnetic_order": "none"}, "notes_on_the_results": {"notes": ["Every transition is moved up by 1.24 eV, which without the coupling would make the least direct gap 5.66 eV, as in HSE06. The coupling narrows r²SCAN's least direct gap by 0.26 eV, to 4.16 eV, which the shift makes 5.41 eV. It narrows r²SCAN's band gap by 0.26 eV, and the same change turns the 5.55 eV in HSE06 into 5.29 eV.", "Some polarisation reaches 1 per μm at 5.41 eV, and at 5.53 eV all of them do, a spread of 0.13 eV. By axis, it is first reached at 5.53 eV across c and 5.41 eV along c.", "Up to 12 eV, the mean ε₂, smoothed by 0.1 eV, has peaks of 1.6 at 6.7 eV and 2.4 at 8.4 eV.", "Without the coupling, by the same functional and shift, absorption would reach 1 per μm at 5.70 eV, which is 0.15 eV above its band gap of 5.55 eV; the spread between polarisations would be 0.22 eV; the index at 589 nm would be 1.46; the Abbe number would be 48.4; a film's efficiency would be 0.0%.", "HSE06's own gap with the coupling is 5.17 eV, where this spectrum takes 5.29."]}, "run_times": {"this_property": ["r²SCAN single point (9 atoms, 4×4×4 k-mesh): 12 s on 4 vCPUs (Intel Xeon).", "HSE06 single point with band energies (9 atoms, 48 k-points, bands at 4 k-points): 61 s on 16 vCPUs (Intel Xeon).", "r²SCAN+SOC single point with band energies (9 atoms, 4×4×4 k-mesh, with a search for the band edges over many further k-points): 85 s on 16 vCPUs (Intel Xeon).", "r²SCAN+SOC single point with independent-particle optics (9 atoms, 5×5×5 k-mesh, 20×20×20 k-mesh for the optics, 76 empty bands): 38 min on 32 vCPUs (Intel Xeon).", "r²SCAN single point with independent-particle optics (9 atoms, 5×5×5 k-mesh, 20×20×20 k-mesh for the optics, 38 empty bands): 5.9 min on 16 vCPUs (Intel Xeon).", "r²SCAN single point with independent-particle optics (9 atoms, 96 k-points, 38 empty bands, k·p interpolation between the k-points): 6.7 min on 4 vCPUs (Intel Xeon).", "Together these used 23 vCPU-hours."]}}